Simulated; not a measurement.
{"property": "adsorption energy", "adsorbate": "NH3", "adsorbate_name": "ammonia", "adsorbate_formula": "H3N", "surface": "bare Ta(110)", "series": ["Adsorption of the hydrides of C, N, O and F on bare Ta(110), changing the element", "Adsorption of the hydrides of group 15 on bare Ta(110), changing the element", "Adsorption of NHx on bare Ta(110), changing the number of H", "Adsorption of NH3 on the close-packed faces of bare metals, changing the metal"], "definition": "The energy of the slab with one adsorbate, less those of the relaxed clean slab and the free adsorbate, so that a negative one means binding. It has no zero-point, thermal or spin–orbit term.", "method": "Plane-wave PAW DFT, with a dipole correction and Gaussian smearing of 0.2 eV, extrapolated to none. r²SCAN+rVV10 relaxed the slabs at a cutoff of 570 eV with a shifted 3×3 mesh. rev-vdW-DF2, vdW-DF2 and RPBE each relaxed the lowest structure and its references again, with no search of its own (so a looser form may be lower in it) and with the slab scaled to its own lattice, at 510 eV (570 for vdW-DF2). The free adsorbate is in a box, at Γ with 0.01 eV of smearing. The DFT code's cutoffs are the middle of a smooth edge, and its single points have its search for lower electronic states. The slab's runs have no spin.", "slab": "The slab was cut from the bulk crystal, with 4 atomic layers. The lowest 2 are held at the bulk's places. Its cell has 64 Ta, and one adsorbate on one side, which is 0.81 per nm².", "search": "The learned potential PET-MAD with D3 and another learned potential proposed poses from 208 starts and 48 further moves. DFT took a few steps in 5 trials, and went on to relax 2. The search was for the whole molecule, and didn't look for its reactions, whose products may lie much lower. Starts were put in contact, so a barrier may lie between the gas and a structure here.", "known_errors": "Against 16 measured energies of NH₃ and small organic molecules on Cu, Ag, Au and Pt, r²SCAN+rVV10 failed our check. It missed them by 0.22 eV on average (31% of their mean), always binding too strongly, and changes between like cases by 0.22 eV (42%). The other methods' errors in the energies were 11% in rev-vdW-DF2, 34% in vdW-DF2 and 55% in RPBE (4 cases). Against the RPA on its own structures, on Cu, Ru, Mo and TiN, r²SCAN+rVV10 bound molecules more strongly by 0.42 eV on average (44%, in 38 cases), and atoms and radicals by 0.45 eV (12%, in 17). rev-vdW-DF2 did so by 21% and 13%. In 70 random cases, two searches that were at least as thorough as this one differed by over 0.05 eV in five (by up to 1.2 eV, or about 50%), and in a sixth only one of them found a minimum with the molecule whole. So a lower structure is missed in a few per cent or more. In 25 cases, 1.3 to 2 times the area moved the energy by 0.02 eV on average (1%), and 0.19 at most. On ten metallic faces two more held layers moved CO's and O's energies by 0.06 eV on average (2%), and by 0.13 at most.", "adsorption_energy_eV": {"r²SCAN+rVV10": -1.24, "rev-vdW-DF2": -1.07, "vdW-DF2": -0.83, "RPBE": -0.7}, "agreement": "The 4 functionals agree on the sign. They span 0.54 eV, or 44% of r²SCAN+rVV10's value.", "log10_of_the_desorption_rate_per_s": {"about": "Only an estimate, which takes the binding energy for the barrier. Its prefactor of 1e15 per second is assumed, and could be off by two or three powers of ten. Each 0.1 eV of error in the energy is about another, and r²SCAN+rVV10 mostly binds too strongly, so the true rate is probably higher, and may lie outside the range. A reaction may come first.", "150 °C": {"r²SCAN+rVV10": 0, "range_over_the_functionals": [0, 7]}, "300 °C": {"r²SCAN+rVV10": 4, "range_over_the_functionals": [4, 9]}}, "in_r²SCAN+rVV10": {"geometry": {"about": "A bond here is a distance within 0.4 Å of the sum of two covalent radii, or 0.3 Å with H.", "binding": "Its N is bonded to 1 Ta of the surface.", "bonds_to_the_surface": {"adsorbate N (which had bonds to 3 H) to surface Ta": {"ang": [2.29], "bond_index_ICOBI": [0.42]}}, "height_of_its_lowest_N_over_the_outermost_Ta_ang": 2.55, "its_most_changed_bonds_free_and_adsorbed_ang": {"N–H": [[1.013, 1.017], [1.013, 1.016], [1.013, 1.016]]}, "angles_free_and_adsorbed_deg": {"at its bonded N": [[106.4, 106.5, 106.5], [107.9, 107.9, 108.5]]}, "largest_move_in_the_slab_but_for_H_ang": {"Ta": 0.28}, "shortest_distance_to_its_periodic_images_ang": 9.77}, "parts_of_the_energy_eV": {"straining_the_slab": 0.26, "straining_the_adsorbate": 0.01, "joining_the_two_in_those_shapes": -1.52}, "rVV10's_term_within_the_whole_eV": -0.15, "bader_charges_e": {"net_on_the_adsorbate's_atoms": 0.04, "at_its_closest_bonds_before_and_after": {"adsorbate N (which had bonds to 3 H)": [-1.05, -1.19], "surface Ta": [-0.13, 0.24]}}, "dipole_of_the_free_adsorbate_debye": 1.5, "work_function_clean_and_covered_eV": [4.98, 4.19], "d_band_centre_of_the_clean_site_from_the_fermi_level_eV": {"Ta": 1.24}, "vibrations": {"about": "Harmonic and unscaled. The slab is fixed. Modes against the surface are rough, and those under 100 cm⁻¹ aren't listed.", "free_per_cm": [3594, 3594, 3467, 1668, 1667, 1039], "adsorbed_per_cm": [3533, 3524, 3405, 1621, 1616, 1201, 542, 523, 343, 103], "change_of_zero_point_energy_on_adsorption_eV": 0.1}, "structure": {"about": "In Å, from the slab's nearest atom, with z along the outward normal.", "cell_ang": [[11.41, 0.0, 0.0], [-3.803, 10.757, 0.0], [0.0, 0.0, 24.0]], "adsorbate": ["N 0.00 -0.01 2.29", "H 0.83 0.45 2.65", "H -0.81 0.49 2.63", "H -0.03 -0.95 2.65"], "nearest_atoms_of_the_slab": ["Ta 0.00 0.00 0.00", "Ta 0.95 -2.69 -0.30", "Ta -2.85 0.00 -0.30", "Ta 2.86 0.00 -0.30", "Ta -0.95 2.69 -0.30", "Ta 1.89 2.67 -0.30", "Ta -1.89 -2.68 -0.30", "Ta -3.82 2.70 -0.27", "Ta -0.95 -1.34 -2.50", "Ta 0.95 1.34 -2.50"]}}, "as_the_other_functionals_relaxed_it": {"rev-vdW-DF2": {"lattice_longer_by_percent": 0.2, "bond_from_its_N_to_Ta_ang": 2.31}, "vdW-DF2": {"lattice_longer_by_percent": 2.7, "bond_from_its_N_to_Ta_ang": 2.39}, "RPBE": {"lattice_longer_by_percent": 1.4, "bond_from_its_N_to_Ta_ang": 2.35}}, "orbital_levels_from_the_vacuum_eV": {"about": "An empty level within 1.2 eV of the vacuum is left out.", "r²SCAN+rVV10": {"free_adsorbate": {"highest_filled": -6.49}}}, "runs_below": "They are those on the slab with its adsorbate, and any that ran out of memory. The references' had like inputs, and are left out with their warnings. The first steps were stopped after six on purpose, which the DFT code can call a failure.", "run_times": ["relaxations with a learned potential, and not DFT (68 atoms): 19 s on one shared H100.", "search for poses with the learned potential PET-MAD-S 1.6.0 and D3 (68 atoms): 597 s on 16 vCPUs (AMD EPYC).", "run in the DFT code that needed more memory, 10 runs: 198 to 1,485 s each on 8 vCPUs (AMD EPYC, Intel Xeon).", "r²SCAN+rVV10 first steps from several poses in the DFT code, 2 runs (68 atoms): 512 to 2,073 s each on 16 vCPUs (AMD EPYC).", "r²SCAN+rVV10 relaxation (68 atoms): 1,145 s on 16 vCPUs (Intel Xeon).", "r²SCAN+rVV10 forces at displaced structures, for vibrations, in the DFT code (68 atoms): 3,804 s on 16 vCPUs (AMD EPYC).", "r²SCAN+rVV10 single point (68 atoms): 878 s on 16 vCPUs (AMD EPYC).", "rev-vdW-DF2 relaxation (68 atoms): 588 s on 8 vCPUs (AMD EPYC).", "rev-vdW-DF2 single point (68 atoms): 256 s on 8 vCPUs (AMD EPYC).", "vdW-DF2 relaxation (68 atoms): 263 s on 16 vCPUs (AMD EPYC).", "vdW-DF2 single point (68 atoms): 241 s on 8 vCPUs (AMD EPYC).", "RPBE relaxation (68 atoms): 642 s on 8 vCPUs (AMD EPYC).", "RPBE single point (68 atoms): 235 s on 8 vCPUs (AMD EPYC)."]}